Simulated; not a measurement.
{"formula": "Sr8PdN4", "space_group": "R-3m", "property": "Bader charges", "method": {"name": "r²SCAN+rVV10, with Bader's analysis of the density", "program": "our DFT code", "known_error": "In our tests on over 100 crystals, our DFT code's and VASP's mean charges of an element differed by 0.01 e in the median, and by about 0.3 e at most, in perchlorates, where our DFT code's match a calculation with all the electrons."}, "notes": ["Sites are numbered by element in the order of the structure's list, and are given only where an element's atoms differ by 0.05 e or more.", "A Bader charge is not an oxidation state: in a salt it's usually smaller, and in an alloy it also counts how the atoms share the space.", "Our own script averages the atoms' charges, and gives any maximum of the density on a bond between two like atoms of a non-metal or metalloid to those atoms.", "Electrons between the atoms, as in an electride, count as an atom's unless the density has a maximum there."], "values": {"mean_charges_e": {"Sr": 1.24, "Pd": -2.01, "N": -1.98}, "charges_of_unlike_sites_e": {"Sr1": 1.09, "Sr2": 1.29}, "mean_basin_volumes_Å3": {"Sr": 25.9, "Pd": 63.4, "N": 22.0}}, "structure": {"cell": {"a": 7.635, "c": 21.303}, "sites": [["Sr", "6c", 0, 0, 0.2294], ["Sr", "18h", 0.1647, 0.8353, 0.1023], ["Pd", "3a", 0, 0, 0], ["N", "3b", 0, 0, 0.5], ["N", "9d", 0.5, 0, 0.5]], "relaxed_in": "r²SCAN+rVV10", "starting_structure": "a calculated one from the Alexandria database"}, "ground_state": {"method": "r²SCAN+rVV10", "program": "our DFT code", "energy_above_hull_meV_per_atom": 29, "magnetic_order": "none"}, "run_times": {"this_property": ["Our DFT code, r²SCAN+rVV10 single point with Bader charges (13 atoms, 320 k-points): 13 s on 16 vCPUs (AMD EPYC)."]}}